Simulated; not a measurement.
{"formula": "HfZrCu6", "space_group": "Pmm2", "property": "plasma frequency and Fermi velocity", "method": {"name": "r²SCAN", "program": "The DFT code and BoltzTraP2 26.3.1", "known_error": "In our tests on 28 metals, its plasma frequencies missed the measured ones by 13% in the median and were mostly too high, most of all in the magnets Fe and FeSn, at 1.7 and 2.6 times the measured."}, "notes": ["BoltzTraP2 interpolated the bands from 2057 irreducible k-points. The sums over the Fermi surface are at 300 K, without spin–orbit coupling. The plasma frequency is Drude's, unscreened. All electrons are taken to have one mean free path λ, which isn't calculated. Correlations that make electrons heavier are left out."], "structure": {"cell": {"a": 4.408, "b": 5.631, "c": 4.523}, "sites": [["Hf", "1a", 0, 0, 0], ["Zr", "1d", 0.5, 0.5, 0.3114], ["Cu", "1b", 0, 0.5, 0.9563], ["Cu", "1c", 0.5, 0, 0.348], ["Cu", "2g", 0, 0.2537, 0.4956], ["Cu", "2h", 0.5, 0.2384, 0.8163]], "relaxed_in": "r²SCAN", "starting_structure": "a calculated one from the Open Quantum Materials Database"}, "values": {"plasma_frequency_eV": 4.16, "rms_fermi_velocity_1e5_m_per_s": 4.09, "resistivity_times_mean_free_path_1e-16_ohm_m2": 12.4, "lowest_plasma_frequency_eV": 3.54, "highest_plasma_frequency_eV": 4.95, "resistivity_times_mean_free_path_along_best_axis_1e-16_ohm_m2": 8.62, "resistivity_times_mean_free_path_along_worst_axis_1e-16_ohm_m2": 17.1}, "ground_state": {"method": "r²SCAN", "program": "dft", "energy_above_hull_meV_per_atom": 42, "magnetic_order": "none"}, "notes_on_the_results": {"notes": ["The plasma frequency is 4.95 eV along b, 3.84 along c and 3.54 along a, with a root mean square of 4.16. On their own k-mesh, these sums have 0.55 states per eV and atom at the Fermi level.", "The resistivity times λ is 8.62 × 10⁻¹⁶ Ω m² along b, 14.8 along c and 17.1 along a, with a harmonic mean of 12.4."]}, "run_times": {"this_property": ["r²SCAN single point with band energies (8 atoms, 392 k-points, bands at 120 k-points): 31 s on 4 vCPUs (AMD EPYC).", "r²SCAN single point with band energies, 7 runs (8 atoms, 392 k-points): from 14 s (bands at 324 k-points) to 40 s (bands at 1,028 k-points) on 16 vCPUs (AMD EPYC), summing to 3.1 min.", "BoltzTraP2, band interpolation and Boltzmann transport, 4 runs (8 atoms, 6 bands): from 5 s (120 irreducible k-points) to 30 s (2,057 irreducible k-points) on 4 vCPUs (AMD EPYC), summing to 49 s.", "Together these used 55 vCPU-minutes."]}}